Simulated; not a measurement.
{"formula": "MnGeP2", "space_group": "I-42d", "property": "relaxed structure and ground state", "method": {"name": "r²SCAN", "program": "VASP 6.6.1", "in_general": "The crystal is relaxed with density functional theory in VASP, a plane-wave PAW code, using r²SCAN, a meta-GGA functional, with spin. DFT starts from a learned potential's guess (PET-MAD or PET-OMat) where that lies near the starting structure, and from the starting structure too where the guess goes far. A few collinear magnetic orders are tried wherever a moment survives, and the relaxation keeps the starting symmetry unless such an order lowers it. All this is at 0 K, for perfectly ordered crystals, without zero-point energy, spin–orbit coupling, a Hubbard U or long-range dispersion forces. VASP gives the energies, forces and stresses, and our own optimiser moves the atoms and the cell, with the stress corrected for the finite cutoff."}, "structure": {"cell": {"a": 5.579, "c": 10.599}, "sites": [["Mn", "4a", 0, 0, 0], ["Ge", "4b", 0, 0, 0.5], ["P", "8d", 0.2631, 0.25, 0.125]], "relaxed_in": "r²SCAN", "starting_structure": "a calculated one from the Alexandria database", "before_relaxation": {"space_group": "I-42d", "cell": {"a": 5.5, "c": 10.689}, "sites": [["Mn", "4a", 0, 0, 0], ["Ge", "4b", 0, 0, 0.5], ["P", "8d", 0.2387, 0.25, 0.125]]}}, "values": {"volume_Å3_per_atom": 20.62, "density_g_per_cm3": 3.82, "formation_energy_eV_per_atom": -0.272, "cohesive_energy_eV_per_atom": 3.75, "band_gap_eV": 1.12, "least_direct_gap_eV": 1.42, "magnetic_order": "antiferromagnetic", "net_spin_moment_μB_per_formula_unit": 0.0, "largest_atomic_spin_moment_μB": 3.92}, "notes_on_the_results": {"notes": ["Relaxed MnGeP₂: space group I-42d, 8 atoms in the primitive cell, 20.62 Å³ per atom, 3.82 g/cm³", "Neighbours: Mn has 4 P at 2.42 Å [MnP₄ tetrahedron, angles 107 to 114°]. Ge has 4 P at 2.33 Å [GeP₄ tetrahedron]. P has 2 Ge at 2.33 Å and 2 Mn at 2.42 Å. The shortest Mn–Mn distance is 3.85 Å, Mn–Ge 3.85 Å and Ge–Ge 3.85 Å.", "Formation energy: −0.272 eV per atom, from antiferromagnetic δ-Mn (space group Im-3m, lower in r²SCAN than its usual form), Ge (space group Fd-3m) and black P (space group Cmce; measured enthalpies usually start from red P or else from white P, which lies higher).", "Magnetism: antiferromagnetic, with no net moment. Spins are opposed in all of the Mn–Mn pairs at 3.85 Å. The spins form alternating (001) layers, 2.6 Å apart. The moments within atomic spheres, whose radii are about 0.4 of each atom's shortest bond and so grow with it, are Mn ±3.92 μB.", "This is the lowest state found from six collinear starts. On the structure relaxed from parallel spins, rougher runs with fewer k-points give the states these energies in meV per Mn, by the share of Mn–Mn pairs that are opposed: this order (all at 3.88 Å and none at 5.63 Å), −179; 3/4 at 3.88 Å and half at 5.63 Å, −145; half at 3.88 Å and none at 5.63 Å, −100; half at 3.88 Å and all at 5.63 Å, −100; parallel, 0. With each relaxed and with the full k-points, this state lies 194 meV per Mn below parallel spins. The list leaves out further states, from −71 up. In the list, the state at 0 is a metal.", "Band gap (r²SCAN): 1.12 eV, indirect, from Γ to the zone-boundary point k = (0, 0, 1). The least direct gap is 1.42 eV, at a point near k = (0.16, 0.02, 1). Here k is in the reciprocal axes of the conventional cell."]}, "run_times": {"this_calculation": ["The learned potential PET-OMat, first guess at the structure, which DFT may not use (8 atoms): 13 s on 4 vCPUs (AMD EPYC).", "VASP, r²SCAN single point, 6 runs (spin-polarised): from 1.9 min (8 atoms, 32 k-points, light settings) to 13 min (16 atoms, 64 k-points, light settings) on 4 vCPUs (Intel Xeon), summing to 32 min.", "VASP, r²SCAN single point, 4 runs (spin-polarised): from 1.9 min (8 atoms, 147 k-points) to 6.8 min (16 atoms, 64 k-points, light settings) on 16 vCPUs, summing to 21 min.", "The learned potential PET-OMat, finite-difference Hessian to precondition DFT's relaxation, 2 runs (8 atoms): 11 s each on 4 vCPUs (AMD EPYC).", "VASP, r²SCAN relaxation, 2 runs (8 atoms, spin-polarised): 4.0 min (32 k-points, 4 steps) and 12 min (147 k-points, 5 steps) on 16 vCPUs (Intel Xeon).", "VASP, r²SCAN single point with band energies (8 atoms, 147 k-points, bands at 121 k-points, spin-polarised): 6.1 min on 16 vCPUs (Intel Xeon).", "Together these used 14 vCPU-hours."]}}